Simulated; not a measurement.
{"material": "amorphous Ta₀.₉Ga₀.₁O₂.₄ on monolayer WSe₂", "family": "amorphous insulators on monolayer channels", "design": {"channel": "WSe2", "host": "Ta", "guest": "Ga", "share": 0.1, "nitrogen": 0}, "what": "one cell of amorphous Ta₀.₉Ga₀.₁O₂.₄", "formula": "Ga3Ta27O72", "method": "Quenched from the melt with the learned potential PET-MAD, which also gave the vibrations, and relaxed with its cell in r²SCAN (our DFT code). The gap with vibrations is from one snapshot, so its difference from the gap at rest is noisy. A gap is at Γ. It passes over one filled level for every 20 anions, and up to as many empty ones that are spread over fewer than ten atoms. The optical permittivity is from r²SCAN in VASP.", "check_against_measurements": {"summary": "This method failed its check, against 20 barriers for holes by photoemission on MoS₂ and WS₂ of one or more layers. A change of insulator was 1.31 eV off (root mean square), where 0.5 was allowed and predicting no change gives 1.28. The values were 1.0 eV off, and the worst, one each of TiO₂ and ZnO, 2.5 eV. Three changes of channel on silica were 0.95 eV off, against 0.57. Six conduction edges by internal photoemission were from 0.4 eV too low to 1.4 eV too high. These figures are from before hydrogen was tethered to the anions in the melt. The channel's gap, which the barrier for electrons subtracts, is unchecked, as are the density, the permittivity and the bonds.", "properties": {}}, "caveats": ["By our own rule, a cell is partly crystallised if its cations' strongest Bragg peak is over half a perfect crystal's. Glassy ones have 0.15 to 0.4 of it, and some lie between.", "The hybrid's gaps of these glasses can miss those of real films by about 2 eV either way. Silica's is 9.9 eV against a measured 8.9 (Afanas'ev and Stesmans, 2000)."], "quench_ps": 14.4, "partly_crystallised": false, "density_g_cm3": 6.708, "optical_permittivity_zz": 3.943, "gap_ev": {"r2scan": 4.006, "hse06": 5.068, "dielectric_dependent_pbe0": 5.869, "dielectric_dependent_pbe0_with_vibrations": 5.577}, "cations": {"Ga": {"anions_around": 4.0, "median_bond_angstrom": 1.826}, "Ta": {"anions_around": 5.593, "median_bond_angstrom": 1.939}}, "largest_force_left_ev_angstrom": 0.035, "structure_from_learned_potential": {"lattice_angstrom": [[11.567, 0.0, 0.0], [0.0, 11.567, 0.0], [0.0, 0.0, 11.567]], "sites_fractional": [["Ga", 0.9604, 0.8666, 0.5475], ["O", 0.6936, 0.3435, 0.601], ["Ta", 0.4024, 0.9098, 0.0858], ["O", 0.0058, 0.2374, 0.6565], ["Ta", 0.1538, 0.2429, 0.7996], ["O", 0.5129, 0.7852, 0.038], ["O", 0.0653, 0.1054, 0.8238], ["Ta", 0.3056, 0.7822, 0.8146], ["O", 0.7056, 0.687, 0.0211], ["O", 0.2425, 0.8293, 0.4516], ["O", 0.825, 0.2135, 0.8157], ["Ta", 0.6667, 0.8079, 0.1241], ["O", 0.4524, 0.0764, 0.3351], ["O", 0.0469, 0.7382, 0.5373], ["O", 0.6238, 0.043, 0.7605], ["Ta", 0.0114, 0.6514, 0.9207], ["Ta", 0.0211, 0.9359, 0.8348], ["Ta", 0.8211, 0.4513, 0.5859], ["Ga", 0.7111, 0.7283, 0.6102], ["Ta", 0.7076, 0.0399, 0.8998], ["O", 0.4456, 0.4016, 0.4365], ["O", 0.0617, 0.9139, 0.2427], ["O", 0.1599, 0.4943, 0.5937], ["O", 0.4937, 0.3265, 0.8691], ["O", 0.7701, 0.3368, 0.0071], ["O", 0.851, 0.4242, 0.7455], ["O", 0.6175, 0.246, 0.3943], ["O", 0.9271, 0.518, 0.9594], ["O", 0.2662, 0.2393, 0.9095], ["Ta", 0.1047, 0.3242, 0.5312], ["O", 0.4462, 0.5743, 0.2736], ["O", 0.3309, 0.8893, 0.2214], ["Ta", 0.6033, 0.0848, 0.2772], ["Ta", 0.9002, 0.124, 0.7023], ["O", 0.4112, 0.1019, 0.8095], ["O", 0.2172, 0.2664, 0.6521], ["O", 0.2093, 0.0514, 0.3475], ["Ta", 0.3152, 0.4866, 0.3683], ["Ta", 0.8615, 0.2181, 0.1094], ["O", 0.7992, 0.1047, 0.5823], ["Ta", 0.7084, 0.3536, 0.3006], ["O", 0.3061, 0.4742, 0.8072], ["O", 0.3993, 0.8845, 0.739], ["Ta", 0.1984, 0.6884, 0.5095], ["O", 0.3052, 0.4304, 0.2153], ["O", 0.0225, 0.7195, 0.0814], ["O", 0.8553, 0.3356, 0.2343], ["O", 0.8014, 0.8475, 0.5537], ["O", 0.7056, 0.0073, 0.3655], ["Ta", 0.5405, 0.3263, 0.5491], ["O", 0.5859, 0.1304, 0.9678], ["O", 0.4457, 0.2897, 0.0924], ["O", 0.693, 0.1971, 0.1955], ["O", 0.6743, 0.8933, 0.9529], ["O", 0.9624, 0.9764, 0.434], ["Ta", 0.1634, 0.5336, 0.7499], ["O", 0.6086, 0.6747, 0.5031], ["O", 0.5769, 0.9511, 0.5696], ["O", 0.9645, 0.4122, 0.5178], ["Ta", 0.4696, 0.476, 0.8242], ["Ta", 0.4758, 0.0293, 0.6721], ["O", 0.6199, 0.5554, 0.8474], ["O", 0.4613, 0.8417, 0.3933], ["O", 0.1819, 0.5903, 0.3795], ["O", 0.8565, 0.9973, 0.8197], ["O", 0.0538, 0.2036, 0.4316], ["O", 0.7475, 0.4512, 0.4206], ["O", 0.219, 0.3618, 0.4226], ["Ta", 0.5993, 0.7096, 0.8897], ["O", 0.4509, 0.5144, 0.003], ["Ta", 0.4338, 0.1884, 0.9495], ["Ga", 0.7205, 0.982, 0.5223], ["O", 0.995, 0.9707, 0.6651], ["Ta", 0.8812, 0.3665, 0.8991], ["O", 0.0358, 0.963, 0.0004], ["Ta", 0.507, 0.6915, 0.3842], ["O", 0.0836, 0.39, 0.8203], ["O", 0.175, 0.6435, 0.8988], ["O", 0.2455, 0.6797, 0.6814], ["Ta", 0.0478, 0.0674, 0.3377], ["O", 0.4943, 0.4383, 0.6643], ["O", 0.1586, 0.8649, 0.7942], ["Ta", 0.3393, 0.9628, 0.3971], ["O", 0.9763, 0.2686, 0.9982], ["O", 0.8085, 0.6065, 0.6048], ["O", 0.9633, 0.1273, 0.2099], ["O", 0.3712, 0.6273, 0.4705], ["O", 0.437, 0.6748, 0.8393], ["O", 0.6114, 0.4351, 0.2018], ["O", 0.3076, 0.8426, 0.9691], ["Ta", 0.9802, 0.8688, 0.1187], ["O", 0.3549, 0.0133, 0.5481], ["O", 0.9419, 0.7927, 0.8747], ["Ta", 0.4553, 0.442, 0.1414], ["O", 0.8201, 0.8656, 0.1551], ["O", 0.6588, 0.7671, 0.754], ["O", 0.807, 0.088, 0.0312], ["O", 0.4891, 0.1881, 0.6048], ["O", 0.3766, 0.0635, 0.0504], ["O", 0.6211, 0.731, 0.2567], ["O", 0.5721, 0.9599, 0.164], ["O", 0.0135, 0.6021, 0.7622]]}, "structure_after_r2scan": {"lattice_angstrom": [[11.561, -0.286, -0.022], [-0.286, 11.558, -0.125], [-0.022, -0.125, 11.58]], "sites_fractional": [["Ga", 0.9587, 0.8577, 0.5434], ["O", 0.6906, 0.3405, 0.5972], ["Ta", 0.4041, 0.9155, 0.0896], ["O", 0.0054, 0.2395, 0.6658], ["Ta", 0.1568, 0.2467, 0.8006], ["O", 0.5081, 0.7891, 0.0432], ["O", 0.0685, 0.1037, 0.8194], ["Ta", 0.3047, 0.784, 0.8152], ["O", 0.6955, 0.6942, 0.0248], ["O", 0.2369, 0.8206, 0.4467], ["O", 0.8228, 0.199, 0.8193], ["Ta", 0.6627, 0.8165, 0.1288], ["O", 0.4521, 0.072, 0.3399], ["O", 0.0416, 0.7299, 0.5342], ["O", 0.6241, 0.0446, 0.7595], ["Ta", 0.0161, 0.6498, 0.9219], ["Ta", 0.0207, 0.9327, 0.8352], ["Ta", 0.8211, 0.4486, 0.589], ["Ga", 0.7088, 0.7218, 0.6146], ["Ta", 0.7103, 0.0464, 0.8974], ["O", 0.4411, 0.4012, 0.4337], ["O", 0.0594, 0.9188, 0.2335], ["O", 0.1594, 0.4952, 0.5922], ["O", 0.4971, 0.3316, 0.8686], ["O", 0.7737, 0.3322, 0.0059], ["O", 0.8503, 0.4153, 0.7468], ["O", 0.6133, 0.2498, 0.3873], ["O", 0.931, 0.5157, 0.9609], ["O", 0.2721, 0.2402, 0.9067], ["Ta", 0.1019, 0.3223, 0.5343], ["O", 0.4459, 0.5759, 0.2733], ["O", 0.326, 0.8917, 0.2212], ["Ta", 0.604, 0.0927, 0.2862], ["Ta", 0.905, 0.1149, 0.7039], ["O", 0.4148, 0.1047, 0.8063], ["O", 0.2171, 0.2702, 0.652], ["O", 0.2066, 0.0503, 0.356], ["Ta", 0.3116, 0.4819, 0.3659], ["Ta", 0.8695, 0.2207, 0.1147], ["O", 0.8068, 0.0968, 0.5811], ["Ta", 0.7116, 0.3594, 0.2944], ["O", 0.3079, 0.4749, 0.8014], ["O", 0.4003, 0.8862, 0.738], ["Ta", 0.1912, 0.679, 0.5068], ["O", 0.3058, 0.4244, 0.2118], ["O", 0.0336, 0.719, 0.081], ["O", 0.86, 0.3488, 0.2295], ["O", 0.7981, 0.8402, 0.5487], ["O", 0.7058, 0.0116, 0.3657], ["Ta", 0.5355, 0.3286, 0.546], ["O", 0.591, 0.1377, 0.9637], ["O", 0.4526, 0.2929, 0.0914], ["O", 0.7011, 0.1998, 0.1988], ["O", 0.6672, 0.8981, 0.9498], ["O", 0.9607, 0.9651, 0.4296], ["Ta", 0.1658, 0.5342, 0.7506], ["O", 0.6036, 0.6716, 0.5056], ["O", 0.5758, 0.9548, 0.5652], ["O", 0.9626, 0.4056, 0.5218], ["Ta", 0.472, 0.4785, 0.8243], ["Ta", 0.4765, 0.0297, 0.6686], ["O", 0.6179, 0.5668, 0.8444], ["O", 0.4555, 0.8406, 0.3954], ["O", 0.1754, 0.5783, 0.3765], ["O", 0.858, 0.9893, 0.8215], ["O", 0.047, 0.1951, 0.4414], ["O", 0.752, 0.4512, 0.4219], ["O", 0.2132, 0.3563, 0.421], ["Ta", 0.5963, 0.7226, 0.8909], ["O", 0.4517, 0.5158, 0.0028], ["Ta", 0.4396, 0.1895, 0.9477], ["Ga", 0.7222, 0.9737, 0.5187], ["O", 0.9932, 0.9628, 0.6641], ["Ta", 0.8838, 0.3604, 0.899], ["O", 0.0408, 0.9704, 0.998], ["Ta", 0.505, 0.694, 0.3861], ["O", 0.0871, 0.3921, 0.8246], ["O", 0.1816, 0.6438, 0.8973], ["O", 0.244, 0.6814, 0.6789], ["Ta", 0.0465, 0.0627, 0.3384], ["O", 0.4959, 0.4384, 0.6632], ["O", 0.1562, 0.8613, 0.7972], ["Ta", 0.3338, 0.9577, 0.3976], ["O", 0.9801, 0.2701, 0.999], ["O", 0.8045, 0.603, 0.6146], ["O", 0.9656, 0.1345, 0.2156], ["O", 0.3648, 0.6254, 0.4684], ["O", 0.4347, 0.6814, 0.8412], ["O", 0.6146, 0.4432, 0.2035], ["O", 0.3097, 0.8485, 0.9679], ["Ta", 0.9819, 0.8664, 0.1075], ["O", 0.3511, 0.0074, 0.5499], ["O", 0.9403, 0.7887, 0.8868], ["Ta", 0.4571, 0.4458, 0.1408], ["O", 0.823, 0.8675, 0.1472], ["O", 0.6579, 0.7744, 0.753], ["O", 0.8071, 0.0903, 0.0342], ["O", 0.4872, 0.1881, 0.6], ["O", 0.3817, 0.0677, 0.0511], ["O", 0.622, 0.7421, 0.2634], ["O", 0.5715, 0.9661, 0.1658], ["O", 0.0165, 0.601, 0.7622]]}, "run_times": ["r²SCAN and HSE06 on the channel in our DFT code, 2 runs (3 to 12 atoms): 24 to 45 s each on 16 vCPUs (AMD EPYC, Intel Xeon).", "melt, quench and vibrations of the glass with PET-MAD, 6 runs (102 atoms): 1,835 to 2,426 s each on 4 vCPUs (AMD EPYC).", "r²SCAN relaxation of the glass in our DFT code, 6 runs (102 atoms): 229 to 603 s each on 16 vCPUs (AMD EPYC).", "levels of the glass in our DFT code, once with HSE06 and twice with dielectric-dependent PBE0, 6 runs (102 atoms): 253 to 460 s each on 16 vCPUs (AMD EPYC, Intel Xeon).", "melt and quench of the film with PET-MAD, 16 runs (128 atoms): 971 to 2,256 s each on 4 vCPUs (AMD EPYC, Intel Xeon).", "relaxation of the sheet on the film with PET-MAD and D3, 16 runs (164 atoms): 318 to 765 s each on 4 vCPUs (AMD EPYC, Intel Xeon).", "r²SCAN+rVV10 relaxation of the stack in our DFT code, 16 runs (164 atoms): 89 to 148 s each on 16 vCPUs (AMD EPYC)."]}